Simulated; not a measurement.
{"formula": "KLiBe2As2", "space_group": "P-3m1", "property": "electric field gradients and quadrupole couplings", "method": {"name": "r²SCAN", "program": "dft", "known_error": "In our tests on 74 crystals, 83 quadrupole couplings of various elements lay typically 10% from the measured ones, and within 25% four times in five, though small ones can be far off."}, "notes": ["The gradients are for atoms at rest. Vzz is the tensor's principal value of largest size. A coupling is the size of eQVzz/h, for the isotope's tabulated quadrupole moment Q (Stone, IAEA, INDC(NDS)-0833, 2021).", "The remaining notes are on the crystal's structure and ground state.", "The gap in r²SCAN is typically 20 to 30% too narrow, by our tests."], "structure": {"cell": {"a": 3.821, "c": 8.947}, "sites": [["K", "1a", 0, 0, 0], ["Li", "1b", 0, 0, 0.5], ["Be", "2d", "1/3", "2/3", 0.3023], ["As", "2d", "1/3", "2/3", 0.7094]], "relaxed_in": "r²SCAN", "starting_structure": "a calculated one from the Alexandria database"}, "values": {"sites": {"K": {"Vzz_1e21_V_per_m2": -2.86, "asymmetry": 0.0, "isotope": "39K", "quadrupole_coupling_size_MHz": 4.18, "highest_NQR_line_MHz": 2.09}, "Li": {"Vzz_1e21_V_per_m2": 0.0}, "Be": {"Vzz_1e21_V_per_m2": 0.92, "asymmetry": 0.0, "isotope": "9Be", "quadrupole_coupling_size_MHz": 1.18, "highest_NQR_line_MHz": 0.589}, "As": {"Vzz_1e21_V_per_m2": 3.96, "asymmetry": 0.0, "Vzz_axis": "along c", "isotope": "75As", "quadrupole_coupling_size_MHz": 29.8, "highest_NQR_line_MHz": 14.9}}}, "ground_state": {"method": "r²SCAN", "program": "dft", "energy_above_hull_meV_per_atom": 25, "magnetic_order": "none"}, "notes_on_the_results": {"notes": ["By Löwdin's projections, As's p orbital along the axis of Vzz holds 1.46 electrons, and the two across it 1.26 each on average. These counts move charge from anions to cations, so they compare only between sites with like neighbours, and to about 0.03 electron. In our tests an imbalance of under 0.2 electron followed the gradient poorly.", "At Li, Vzz is under 0.005 in size, and is counted as zero."]}, "run_times": {"this_property": ["r²SCAN single point with electric field gradients (6 atoms, 450 k-points): 9 s on 4 vCPUs (Intel Xeon).", "r²SCAN single point (6 atoms, 450 k-points): 11 s on 4 vCPUs (Intel Xeon).", "Together these used 80 vCPU-seconds."]}}